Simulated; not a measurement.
{"formula": "Mg7Zn3", "space_group": "C2/m", "property": "optical response and colour of a metal", "method": {"name": "r²SCAN", "program": "dft", "known_error": "In our tests on 21 metals, its reflectance near 633 nm missed the measured one by 4 percentage points in the median, but by 19 to 28 in copper, TiN and AuAl₂, and in an earlier test by 38 in VN."}, "notes": ["The spectrum is that of independent particles, without local fields or spin–orbit coupling. The free electrons' damping isn't calculated, but taken as 0.1 eV. The transitions between bands are smeared by 0.1 eV, and their lifetimes, which would smooth peaks and dips, are left out.", "A reflectance is a flat surface's at normal incidence, and the colour is that of its mirror reflection in daylight. They and ε are means over polarisations. The film is free-standing and has that mean ε, and the sunlight is AM1.5G. The sphere is far smaller than the wavelength, and a value for a range is a mean over photon energy.", "The lowest plasmon is taken as the first energy at which ε₁ rises through zero with an ε₂ under 2, or under 5 if that zero is sharp. The strongest peak of energy loss can lie far higher. Over 8 eV ε₁ often grazes zero, so the plasmon can be many eV wide, and another zero could have counted. Its energy hasn't been tested against measurement."], "structure": {"cell": {"a": 14.635, "b": 4.559, "c": 6.013, "beta": 103.82}, "sites": [["Mg", "2a", 0, 0, 0], ["Mg", "4i", 0.2036, 0, 0.659], ["Mg", "4i", 0.3733, 0, 0.1039], ["Mg", "4i", 0.4128, 0, 0.6356], ["Zn", "2c", 0, 0, 0.5], ["Zn", "4i", 0.1894, 0, 0.1808]], "relaxed_in": "r²SCAN", "starting_structure": "a calculated one from the Alexandria database"}, "values": {"unscreened_plasma_energy_of_free_electrons_eV": 6.94, "least_unscreened_plasma_energy_over_polarisations_eV": 6.57, "polarisation_of_plasmon_and_onset": "none, as they are those of the mean ε", "lowest_plasmon_eV": 11.4, "interband_onset_eV": null, "reflectance_percent": {"450 nm": 86, "550 nm": 86, "633 nm": 86, "650 nm": 86}, "permittivity_at_633_nm": {"ε1": -32, "ε2": 18}, "interband_ε2": {"0.5 eV": 137, "0.75 eV": 93, "1 eV": 55, "1.25 eV": 39, "1.5 eV": 34, "2 eV": 16, "3 eV": 4.6, "5 eV": 0.91}, "plasmonic_quality_−ε1/ε2_at_633_nm": 1.8, "colour_CIELAB": {"L*": 94, "a*": 0, "b*": 0, "C*": 0}, "sunlight_absorbed_by_an_opaque_piece_percent": 14, "daylight_through_a_10_nm_film_percent": 18, "width_of_hyperbolic_range_eV": 0.0, "absorption_of_a_small_sphere_in_water_um2_per_um3": {"400 to 700 nm": 5.9, "700 to 1350 nm": 1.6}, "mean_interband_ε2_from_800_to_2500_nm": 66}, "ground_state": {"method": "r²SCAN", "program": "dft", "energy_above_hull_meV_per_atom": 37, "magnetic_order": "none"}, "notes_on_the_results": {"notes": ["The free electrons' plasma energy is 6.94 eV (7.2 nearly perpendicular to the bc plane, 7.0 at 4° from c and 6.6 along b). With the transitions between bands, the lowest plasmon lies at 11.40 eV, where the mean ε₁ rises through zero and ε₂, with the free electrons' part, is 0.23.", "The mean ε₂ of the transitions between bands is already over 1 at 0.3 eV, the lowest energy that is looked at, so no onset is given. A clear window, in which it stays under 1 just above the plasmon, is looked for only where the plasmon lies under 5 eV.", "At 633 nm, depending on the polarisation, the reflectance runs from 85 to 87%, a contrast of 2 points.", "The absorption of a small sphere of it in water has no strong, clear peak between 0.5 and 5 eV, but rises to 197 μm² per μm³ by 5 eV. The sphere's plasmon needs ε₁ near −3.5 and a small ε₂."]}, "run_times": {"this_property": ["r²SCAN single point with independent-particle optics (10 atoms, 315 k-points, 112 bands, k·p interpolation between the k-points): 42 s on 16 vCPUs (AMD EPYC)."]}}